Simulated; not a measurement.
{"formula": "BaCaCdSb2", "space_group": "Cmc2_1", "property": "infrared spectrum", "method": {"name": "r²SCAN+rVV10, from the harmonic vibrations at Γ and the Born charges, with the response to a field in r²SCAN", "program": "dft", "known_error": "In our tests of r²SCAN on 200 measured infrared and Raman lines of 41 crystals, half of the frequencies were within 1.6% and nine in ten within 7%, soft ones worst, but no intensity was compared with a measurement."}, "notes": ["By symmetry, the optical modes are 5A2, seen in Raman spectra alone; and 9A1 + 4B1 + 9B2, seen in both Raman and infrared spectra.", "Only a few kinds of bond are examined in naming a mode's motion, so it may also stretch others.", "The lines are at their harmonic, transverse frequencies. Stability away from Γ wasn't calculated. Intensities are areas, averaged over directions and for a mole of the formula as it's written. A relative one has the largest as 100, and is null where symmetry forbids the line. Brackets give the direction of the field that is absorbed. Only the main shares of the kinetic energy are given.", "The values leave out spin–orbit coupling.", "The remaining notes are on the crystal's structure and ground state.", "Without spin–orbit coupling, a narrow gap in r²SCAN+rVV10 of a compound of Sb, Te, Hg or Tl can be too wide as well as too narrow.", "With spin–orbit coupling a gap in r²SCAN+rVV10 is usually too narrow, so it needn't be nearer the real one than the gap without."], "structure": {"cell": {"a": 4.733, "b": 18.704, "c": 7.415}, "sites": [["Ba", "4a", 0, 0.1978, 0], ["Ca", "4a", 0, 0.0206, 0.3007], ["Cd", "4a", 0, 0.406, 0.132], ["Sb", "4a", 0, 0.1663, 0.5169], ["Sb", "4a", 0, 0.4413, 0.5195]], "relaxed_in": "r²SCAN+rVV10", "starting_structure": "a calculated one from the Open Quantum Materials Database"}, "values": {"infrared_active_lines": 22, "strongest_line_cm-1": 148, "its_intensity_km_per_mol": 210, "total_intensity_km_per_mol": 1055, "highest_polar_longitudinal_frequency_cm-1": 219, "lines": [{"frequency_cm-1": 52, "symmetry": "A1 (∥ c)", "relative_intensity": 0, "raman_active": true, "kinetic_energy": "Cd 39%, Sb 35%, Ba 22%"}, {"frequency_cm-1": 53, "symmetry": "A2", "relative_intensity": null, "raman_active": true, "kinetic_energy": "Sb 37%, Cd 32%, Ba 30%"}, {"frequency_cm-1": 54, "symmetry": "A1 (∥ c)", "relative_intensity": 9, "raman_active": true, "kinetic_energy": "Ba 62%, Sb 21%, Cd 15%"}, {"frequency_cm-1": 55, "symmetry": "B2 (∥ b)", "relative_intensity": 1, "raman_active": true, "kinetic_energy": "Sb 50%, Cd 25%, Ba 23%"}, {"frequency_cm-1": 72, "symmetry": "B2 (∥ b)", "relative_intensity": 0, "raman_active": true, "kinetic_energy": "Cd 44%, Ba 41%"}, {"frequency_cm-1": 74, "symmetry": "A2", "relative_intensity": null, "raman_active": true, "kinetic_energy": "Ba 55%, Cd 23%, Sb 21%"}, {"frequency_cm-1": 75, "symmetry": "A1 (∥ c)", "relative_intensity": 16, "raman_active": true, "kinetic_energy": "Sb 59%, Cd 21%"}, {"frequency_cm-1": 77, "symmetry": "B1 (∥ a)", "relative_intensity": 3, "raman_active": true, "kinetic_energy": "Ba 49%, Cd 34%, Sb 17%"}, {"frequency_cm-1": 77, "symmetry": "B1 (∥ a)", "relative_intensity": 6, "raman_active": true, "kinetic_energy": "Sb 60%, Ba 23%"}, {"frequency_cm-1": 83, "symmetry": "B2 (∥ b)", "relative_intensity": 2, "raman_active": true, "kinetic_energy": "Ba 36%, Sb 34%, Cd 26%"}, {"frequency_cm-1": 89, "symmetry": "A1 (∥ c)", "relative_intensity": 2, "raman_active": true, "kinetic_energy": "Sb 38%, Ba 31%, Cd 20%"}, {"frequency_cm-1": 101, "symmetry": "A1 (∥ c)", "relative_intensity": 2, "raman_active": true, "kinetic_energy": "Sb 44%, Ba 39%"}, {"frequency_cm-1": 103, "symmetry": "B2 (∥ b)", "relative_intensity": 69, "raman_active": true, "kinetic_energy": "Ba 63%, Sb 29%"}, {"frequency_cm-1": 106, "symmetry": "A2", "relative_intensity": null, "raman_active": true, "kinetic_energy": "Sb 86%"}, {"frequency_cm-1": 115, "symmetry": "B2 (∥ b)", "relative_intensity": 5, "raman_active": true, "kinetic_energy": "Sb 70%, Cd 24%", "motion": "stretches Cd–Sb"}, {"frequency_cm-1": 118, "symmetry": "A1 (∥ c)", "relative_intensity": 41, "raman_active": true, "kinetic_energy": "Cd 48%, Sb 30%, Ca 20%", "motion": "stretches Cd–Sb"}, {"frequency_cm-1": 123, "symmetry": "B2 (∥ b)", "relative_intensity": 23, "raman_active": true, "kinetic_energy": "Sb 87%"}, {"frequency_cm-1": 126, "symmetry": "A1 (∥ c)", "relative_intensity": 6, "raman_active": true, "kinetic_energy": "Sb 79%", "motion": "stretches Cd–Sb"}, {"frequency_cm-1": 139, "symmetry": "B2 (∥ b)", "relative_intensity": 29, "raman_active": true, "kinetic_energy": "Sb 58%, Cd 41%", "motion": "stretches Cd–Sb"}, {"frequency_cm-1": 146, "symmetry": "A2", "relative_intensity": null, "raman_active": true, "kinetic_energy": "Sb 38%, Ca 35%, Cd 26%", "motion": "stretches Cd–Sb"}, {"frequency_cm-1": 148, "symmetry": "B1 (∥ a)", "relative_intensity": 100, "raman_active": true, "kinetic_energy": "Sb 56%, Cd 38%", "motion": "stretches Cd–Sb"}, {"frequency_cm-1": 156, "symmetry": "A2", "relative_intensity": null, "raman_active": true, "kinetic_energy": "Ca 65%, Sb 17%, Cd 17%"}, {"frequency_cm-1": 160, "symmetry": "A1 (∥ c)", "relative_intensity": 59, "raman_active": true, "kinetic_energy": "Ca 68%, Sb 26%"}, {"frequency_cm-1": 170, "symmetry": "A1 (∥ c)", "relative_intensity": 12, "raman_active": true, "kinetic_energy": "Ca 69%, Sb 22%"}, {"frequency_cm-1": 171, "symmetry": "B2 (∥ b)", "relative_intensity": 38, "raman_active": true, "kinetic_energy": "Ca 87%"}, {"frequency_cm-1": 176, "symmetry": "B1 (∥ a)", "relative_intensity": 77, "raman_active": true, "kinetic_energy": "Ca 75%, Sb 21%"}, {"frequency_cm-1": 219, "symmetry": "B2 (∥ b)", "relative_intensity": 0, "raman_active": true, "kinetic_energy": "Ca 96%"}]}, "ground_state": {"method": "r²SCAN+rVV10", "program": "dft", "energy_above_hull_meV_per_atom": 0, "magnetic_order": "none"}, "notes_on_the_results": {"notes": ["The Born charges, as means over directions and each element's atoms, are 2.74 for Ba, 2.04 for Ca, 1.63 for Cd and −3.21 for Sb. A line's dipole needn't follow from the mean Born charges, since their principal values run from 2.12 to 3.73 for Ba and from 1.52 to 2.45 for Ca."]}, "run_times": {"this_property": ["r²SCAN+rVV10 finite-difference Γ-point phonons with their ground state (10 atoms, 80 k-points): 2.5 min on 16 vCPUs (Intel Xeon).", "r²SCAN DFPT permittivity and Born charges with their ground state (10 atoms, 80 k-points, 270-point k-mesh for the density and further k-points of its own for the field's response): 4.1 min on 16 vCPUs (Intel Xeon).", "Together these used 1.8 vCPU-hours."]}}